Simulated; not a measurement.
{"formula": "SrBi6O4(PO4)4", "space_group": "P-1", "property": "surface energy and band edges", "of": {"face": "(0 1 0)", "termination": "half a plane of O, with half a plane of O at 0.79 Å, P at 1.47 Å, half a plane of O at 1.60 Å and O at 1.95 Å beneath it as cut"}, "method": {"name": "r²SCAN on a slab", "program": "dft"}, "notes": ["The cut isn't flat, but goes round some atoms.", "The cut breaks 6.2 Bi–O (2.31 to 2.34 Å) bonds per nm², besides 6.2 Bi–O (2.70 to 2.77 Å) contacts, for the two new faces together.", "The slab is bare and stoichiometric. A learned potential (PET-OMat) chose its cut and starting positions, from which r²SCAN relaxed it.", "The values leave out spin–orbit coupling.", "The remaining notes are on the crystal's structure and ground state.", "With spin–orbit coupling a gap in r²SCAN is usually too narrow, so it needn't be nearer the real one than the gap without."], "caution": "Some of these results are doubtful; see the notes after them.", "structure": {"cell": {"a": 6.979, "b": 7.625, "c": 9.215, "alpha": 107.25, "beta": 93.22, "gamma": 112.18}, "sites": [["Sr", "1a", 0, 0, 0], ["Bi", "2i", 0.1941, 0.6954, 0.6731], ["Bi", "2i", 0.3322, 0.1262, 0.5102], ["Bi", "2i", 0.4352, 0.7892, 0.0837], ["P", "2i", 0.0475, 0.2684, 0.7581], ["P", "2i", 0.3456, 0.3982, 0.2576], ["O", "2i", 0.0477, 0.7891, 0.4142], ["O", "2i", 0.1228, 0.8269, 0.1556], ["O", "2i", 0.1288, 0.261, 0.2782], ["O", "2i", 0.1493, 0.5005, 0.8333], ["O", "2i", 0.2123, 0.1779, 0.76], ["O", "2i", 0.3226, 0.9057, 0.9011], ["O", "2i", 0.353, 0.3261, 0.0844], ["O", "2i", 0.3737, 0.6196, 0.314], ["O", "2i", 0.4449, 0.9702, 0.6343], ["O", "2i", 0.4805, 0.6218, 0.6457]], "relaxed_in": "r²SCAN", "starting_structure": "a measured one from the Crystallography Open Database", "slab": {"atoms": 62, "thickness_A": 13.3, "surface_cell": {"a": 6.98, "b": 9.22, "gamma": 86.8}}}, "values": {"surface_energy_J_per_m2": null, "ionisation_energy_eV": null, "electron_affinity_eV": null}, "ground_state": {"method": "r²SCAN", "program": "dft", "energy_above_hull_meV_per_atom": 0, "magnetic_order": "none"}, "notes_on_the_results": {"notes": ["More than 3.5 Å below the face, neighbouring atoms move 0.5 Å against each other as the slab relaxes, so it may no longer be a piece of this crystal. So its figures are unreliable, and none is given as a value.", "The remaining notes are on the crystal's structure and ground state.", "Without spin–orbit coupling, a wide gap in r²SCAN of an oxide of Bi is typically within about 10% of the measured edge of absorption."], "on_the_method": {"known_error": "None applies, since it gives no value."}}, "run_times": {"this_property": ["The learned potential PET-OMat, first guess at the structure, which DFT may not use (31 atoms): 16 s on 4 vCPUs (AMD EPYC).", "The learned potential PET-OMat, screening and relaxations of candidate slabs, 4 runs: from 3.4 min (at most 128 atoms, 1 face) to 17 min (at most 128 atoms, 17 faces) on 16 vCPUs, summing to 31 min.", "r²SCAN relaxation in a fixed cell, 4 runs (cell with vacuum): from 29 s (62 atoms, 9 k-points, 10 steps) to 2.2 min (124 atoms, 4 k-points, 14 steps) on 16 vCPUs (AMD EPYC), summing to 4.8 min.", "r²SCAN single point, 3 runs: from 24 s (31 atoms, 3×3×3 k-mesh) to 72 s (62 atoms, 9 k-points, cell with vacuum) on 4 vCPUs (Intel Xeon), summing to 2.4 min.", "r²SCAN single point, 5 runs: from 10 s (31 atoms, 36 k-points) to 67 s (124 atoms, 4 k-points, cell with vacuum) on 16 vCPUs (AMD EPYC), summing to 2.6 min.", "r²SCAN single point with band energies (93 atoms, 9 k-points, bands at 20 k-points, cell with vacuum): 85 s on 16 vCPUs (AMD EPYC).", "r²SCAN single point with band energies, 2 runs (31 atoms, 18 k-points, bands at 1 k-point): 15 to 19 s each on 4 vCPUs (AMD EPYC).", "HSE06 single point with band energies (31 atoms, 18 k-points, bands at 4 k-points): 44 s on 16 vCPUs (AMD EPYC).", "HSE06 single point (62 atoms, 4 k-points, cell with vacuum): 64 s on 16 vCPUs (AMD EPYC).", "Together these used 11 vCPU-hours.", "These runs were for 3 cuts of its faces together."]}}